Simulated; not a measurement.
{"material": "amorphous Ge₂₃Sb₆Se₄₇S₂₄", "nominal_atomic_percent": {"Ge": 23.0, "S": 24.0, "Sb": 6.0, "Se": 47.0}, "how_its_cells_were_made": "A learned potential (a NEP) cooled 6 melts of about 100 atoms (starting temperature 1200 K) at 0.7 K/ps, under 0.3 GPa, and another, PET-MAD, annealed them. VASP, in r²SCAN+rVV10 without spin, then relaxed each glass's atoms and volume at 0 K. The melts were cooled under a load, which was chosen to bring six trial glasses near their measured densities. So fast a quench leaves more disorder than a real glass has, and the composition may really crystallise or unmix.", "cells": 6, "density": {"method": "The volume that VASP's r²SCAN+rVV10 gave after the learned potential's quench.", "known_error": "It was about 4% under the measured density in 32 chalcogenide glasses and films.", "g_per_cm3": 3.73}, "thermal_conductivity": {"method": "Calculated by the harmonic theory of Allen and Feldman, in r²SCAN+rVV10 without spin, by our plane-wave PAW DFT code. That relaxed each cell's atoms again at its volume, to 0.003 eV/Å, and found its force constants by perturbation theory, at 300 eV and Γ. They were interpolated to 4×4×4 wavevectors, with the long-ranged forces of the Born charges. Those forces are left out in cell 2, where the filled and empty levels at that k-point, which may be a defect's, lie within 0.5 eV, and the levels there are smeared by 0.05 eV. A mode's diffusivity sums its couplings to the others by the heat flux, and we gave that sum's delta function a Gaussian's standard deviation of 0.46 to 0.47 meV, which is four spacings of the lower half of the modes. The modes have Bose–Einstein statistics, and the structure is frozen at every temperature. Anharmonicity, the long free paths of sound waves, any electrons' heat and a film's interfaces are left out.", "known_error": "It usually reads low, and it failed its check on changes. For about 35 chalcogenide glasses and films at room temperature, it gave a median of about 0.75 of the measured value, and 0.6 to 1.15 for eight in ten. Most bulk selenides read about 0.7, as did Ge₂Sb₂Te₅, the best-measured film, while one laboratory's films and two Te-rich glasses mostly read high. It followed the changes among bulk Ge–Ga–Se glasses, but among like tellurides it did worse than assuming none. Other temperatures are unchecked, and many such glasses soften or crystallise below 600 K.", "numerical_tests": "In tests on about ten chalcogenide cells, another k-point moved the value at 300 K by up to 4%, and the recommended 500 eV by about 1% at most. Leaving out the Born charges' forces lowered it by 2 to 6%. VASP's force constants, with our own sum, gave 7% more in one cell. Twice the atoms moved GeSe₂'s by −1 ± 3%.", "at_300_k_w_per_m_k": 0.13, "its_standard_error_over_the_cells": 0.005, "by_cell_at_300_k_w_per_m_k": {"1": 0.134, "2": 0.114, "3": 0.12, "4": 0.128, "5": 0.146, "6": 0.139}, "thermal_diffusivity_at_300_k_mm2_per_s": 0.104, "by_temperature_w_per_m_k": {"100 K": 0.115, "150 K": 0.123, "200 K": 0.127, "250 K": 0.129, "300 K": 0.13, "400 K": 0.131, "500 K": 0.132, "600 K": 0.132}}, "minimum_thermal_conductivity": {"method": "Cahill and Pohl's formula, for comparison, with the speeds of sound from Voigt's averages of VASP's r²SCAN+rVV10 elastic constants. For those a learned potential proposed how the ions follow a strain.", "known_error": "It reads high. For about 35 chalcogenides, the value at 300 K was a median 1.3 times the measured one, and 1.1 to 2.1 for eight in ten. Such cells' Young's moduli average about 14% under the measured ones, so the speeds are probably a little low.", "longitudinal_and_transverse_speeds_km_per_s": [2.09, 1.14], "at_300_k_w_per_m_k": 0.25, "at_high_temperature_w_per_m_k": 0.25}, "thermodynamics": {"method": "Our harmonic sums over the same r²SCAN+rVV10 modes of our DFT code, at constant volume.", "known_error": "They weren't checked against measurements. They leave out anharmonicity, expansion, the glass transition and the configurational entropy.", "heat_capacity_j_per_g_k": {"100 K": 0.226, "150 K": 0.279, "200 K": 0.308, "250 K": 0.325, "300 K": 0.335, "400 K": 0.347, "500 K": 0.352, "600 K": 0.355}, "vibrational_entropy_at_300_k_j_per_k_and_mole_of_atoms": 37.9, "zero_point_energy_mev_per_atom": 32.2}, "vibrations": {"method": "Our sums over the same harmonic r²SCAN+rVV10 modes and Allen–Feldman diffusivities of our DFT code, with the cells pooled. A participation ratio is 1 where all atoms share a mode's energy equally.", "known_error": "They weren't checked against measurements. In four cells of various glasses, VASP's wavenumbers agreed within about 5 cm⁻¹ (root mean square). So small a cell describes the lowest band poorly, and overstates a localised mode's participation ratio.", "columns": ["per cent of the modes", "their mean diffusivity in mm²/s", "per cent of the conductivity at 300 K", "their mean participation ratio at Γ", "per cent of the infrared intensity at Γ, by the Born charges of cells 1, 3, 4, 5 and 6"], "by_wavenumber_per_cm": {"0 to 50": [14.4, 0.29, 43.3, 0.4, 0.7], "50 to 100": [22.0, 0.153, 34.7, 0.4, 3.9], "100 to 150": [15.7, 0.074, 11.7, 0.3, 5.5], "150 to 200": [8.3, 0.031, 2.6, 0.15, 7.5], "200 to 250": [9.9, 0.015, 1.4, 0.09, 12.9], "250 to 300": [12.8, 0.031, 3.6, 0.12, 24.7], "300 to 350": [6.5, 0.023, 1.3, 0.08, 15.2], "350 to 400": [7.8, 0.02, 1.3, 0.06, 23.4], "400 to 450": [2.6, 0.013, 0.3, 0.05, 5.7], "450 to 500": [0.1, 0.006, 0.0, 0.02, 0.5]}}, "dielectric_response": {"method": "Perturbation theory in r²SCAN+rVV10 by our DFT code, on one shifted k-point, with the ions' part from the harmonic modes at Γ. One soft mode can dominate that part in a cell, so these are medians over cells 1, 3, 4, 5 and 6.", "known_error": "These weren't checked against measurements, and defect levels in a quenched cell's gap can inflate them. In 99 chalcogenide cells the electronic constant was a median 6% above that of a method in VASP, and the static one 9%. In cell 1, the program warned that the k-points may be too few for this response.", "electronic_dielectric_constant": 5.75, "static_dielectric_constant": 8.07, "mean_born_charges_e": {"Ge": 2.46, "S": -1.4, "Sb": 2.69, "Se": -0.79}}, "run_times": ["r²SCAN+rVV10 relaxation, perturbation theory with a field and Allen–Feldman sums in our DFT code, 5 runs (100 atoms): 872 to 1,024 s each on 16 vCPUs (AMD EPYC).", "r²SCAN+rVV10 relaxation, perturbation theory and Allen–Feldman sums in our DFT code (100 atoms): 1,022 s on 16 vCPUs (AMD EPYC)."]}